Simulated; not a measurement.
{"formula": "Rb2IrCl4F2", "space_group": "C2/m", "property": "Bader charges", "method": {"name": "r²SCAN+rVV10, with Bader's analysis of the density", "program": "our DFT code", "known_error": "In our tests on over 100 crystals, our DFT code's and VASP's mean charges of an element differed by 0.01 e in the median, and by about 0.3 e at most, in perchlorates, where our DFT code's match a calculation with all the electrons."}, "notes": ["A Bader charge is not an oxidation state: in a salt it's usually smaller, and in an alloy it also counts how the atoms share the space.", "Our own script averages the atoms' charges, and gives any maximum of the density on a bond between two like atoms of a non-metal or metalloid to those atoms.", "The values leave out spin–orbit coupling.", "The remaining notes are on the crystal's structure and ground state.", "Without a U, the gap in r²SCAN+rVV10 of a compound with moments on an open d shell can be several times too narrow.", "The magnetic orders were compared without spin–orbit coupling, which is strong on Ir, and can change which is lowest.", "r²SCAN+rVV10 can choose the wrong magnetic order, or give one to a crystal that really has none."], "caution": "The crystal's structure or ground state is in some doubt; see the notes after the results.", "values": {"mean_charges_e": {"Rb": 0.88, "Ir": 1.57, "Cl": -0.51, "F": -0.64}, "mean_basin_volumes_Å3": {"Rb": 26.1, "Ir": 13.3, "Cl": 29.1, "F": 16.8}}, "structure": {"cell": {"a": 11.464, "b": 6.818, "c": 6.922, "beta": 126.6}, "sites": [["Rb", "4i", 0.2494, 0, 0.7071], ["Ir", "2a", 0, 0, 0], ["Cl", "8j", 0.0278, 0.2406, 0.7915], ["F", "4i", 0.2075, 0, 0.2549]], "relaxed_in": "r²SCAN+rVV10", "starting_structure": "a calculated one from the Alexandria database"}, "ground_state": {"method": "r²SCAN+rVV10", "program": "our DFT code", "energy_above_hull_meV_per_atom": 28, "magnetic_order": "ferromagnetic", "kind_of_order_is_decided_in_this_method": false}, "notes_on_the_results": {"notes": ["The remaining notes are on the crystal's structure and ground state.", "The magnetic order is undecided, since the lowest states are too close to rank with confidence.", "The gap depends on the order: in r²SCAN+rVV10 and on the same k-points, another state, with opposed spins and no net moment, has a gap that is 0.12 eV wider."]}, "run_times": {"this_property": ["Our DFT code, r²SCAN+rVV10 single point with Bader charges (9 atoms, 192 k-points, spin-polarised): 35 s on 16 vCPUs (Intel Xeon)."]}}